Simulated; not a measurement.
{"formula": "MnGe2Cl6", "space_group": "C2/m", "property": "orbital make-up of the electronic states", "method": {"name": "r²SCAN+U+rVV10 (U = 1.7 eV on Mn), with Löwdin's projections of the states", "program": "our DFT code", "known_error": "In our tests on eleven compounds of Cr to Ni, VASP's U, which acts on other orbitals than our DFT code's, gave the d states 1 to 9 points more of the valence edge, in one made the lowest empty state another band's, and moved the d states' centre up by up to 0.4 eV and the anion's p down by up to 0.6 in the five where those were compared, while another choice of orbitals often changes a share by 10 to 60% of itself."}, "notes": ["Our DFT code projects the states on free atoms' orbitals, made orthogonal by Löwdin's method, and our own script averages over energy, so counts and shares are approximate.", "A shell's centre is the mean energy of the middle 80% of its filled states, over all its element's atoms, and its marks are the means around their 10% and 90% points. Its count includes its share of the bonds, so a formally empty shell has one too.", "Energies are from the valence-band top, and states are counted down to −12 eV, or −17 for Ge 4s, Ge 4p and Cl 3p. A shell may have gaps between its marks, so its centre is a mean and needn't be a level. Weight in a distant band can pull a mark far out, and the centre too.", "The U lowers the filled states of the shell that it acts on and raises the empty ones, so these figures depend on its size.", "The shares of the highest filled and the lowest empty state are means over any states that are degenerate with them. Those within 0.3 eV can differ, since a flatter band nearby can outweigh that state.", "The rest of the states lies in shells that aren't named, such as most elements' outer s, or in no orbital, as between the atoms. Most metals' empty p shells aren't projected on, so their neighbours' counts and shares take in part of that weight.", "The remaining notes are on the crystal's structure and ground state.", "In our tests on five chlorides and bromides, the gap in r²SCAN with a U was up to 1.5 eV too narrow.", "r²SCAN+U+rVV10 can choose the wrong magnetic order, or give one to a crystal that really has none."], "caution": "The crystal's structure or ground state is in some doubt; see the notes after the results.", "values": {"filled_shells": {"Mn 3d": {"electrons_per_atom": 5.2, "centre_eV": -2.99, "lower_mark_eV": -4.4, "upper_mark_eV": -0.8}, "Ge 4s": {"electrons_per_atom": 1.9, "centre_eV": -5.58, "lower_mark_eV": -9.3, "upper_mark_eV": -0.4}, "Ge 4p": {"electrons_per_atom": 1.5, "centre_eV": null, "lower_mark_eV": null, "upper_mark_eV": -1.4}, "Cl 3p": {"electrons_per_atom": 5.4, "centre_eV": -2.56, "lower_mark_eV": -4.7, "upper_mark_eV": -0.8}}, "shares_within_0.3_eV_of_the_valence_band_top_percent": {"Cl 3p": 66, "Ge 4s": 17, "Mn 3d": 12, "Ge 4p": 3, "the rest": 1}, "shares_within_0.3_eV_of_the_conduction_band_bottom_percent": {"Ge 4p": 68, "Cl 3p": 13, "Ge 4s": 2, "Mn 3d": 2, "the rest": 15}, "shares_of_the_highest_filled_state_percent": {"Cl 3p": 67, "Ge 4s": 17, "Mn 3d": 12, "Ge 4p": 3, "the rest": 1}, "shares_of_the_lowest_empty_state_percent": {"Ge 4p": 70, "Cl 3p": 11, "Ge 4s": 2, "the rest": 16}}, "structure": {"cell": {"a": 13.597, "b": 3.792, "c": 8.187, "beta": 86.94}, "sites": [["Mn", "2a", 0, 0, 0], ["Ge", "4i", 0.3822, 0, 0.6471], ["Cl", "4i", -0.034, 0, 0.296], ["Cl", "4i", 0.2388, 0, 0.3227], ["Cl", "4i", 0.375, 0, 0.9487]], "relaxed_in": "r²SCAN+U+rVV10 (U = 1.7 eV on Mn)", "starting_structure": "a calculated one from the Alexandria database"}, "ground_state": {"method": "r²SCAN+U+rVV10", "program": "our DFT code", "energy_above_hull_meV_per_atom": 37, "magnetic_order": "antiferromagnetic"}, "notes_on_the_results": {"notes": ["Part of Ge 4p lies far down, among the s bands, which pull its lower mark down to −14.9 eV, and can pull its centre too, which comes out at −4.81 eV, so neither is given as a value.", "The remaining notes are on the crystal's structure and ground state.", "The crystal's relaxation moved far from the starting structure."]}, "run_times": {"this_property": ["Our DFT code, r²SCAN+U+rVV10 single point with density of states (18 atoms, 48 k-points, 504-point k-mesh for the density of states, spin-polarised): 1.9 min on 16 vCPUs (Intel Xeon)."]}}